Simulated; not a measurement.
{"formula": "(NH4)2InF5", "space_group": "C2/c", "property": "relaxed structure and formation energy", "method": {"name": "r²SCAN+rVV10", "program": "dft", "known_error": "On molecular and organic crystals with hydrogen in our tests, none with a Hubbard U, it put 14 formation energies 0.1 eV per atom below their measured enthalpies, and made volumes 5% too small, on average. Its competing phases and elements may have used any of our builds. Put on one zero, their energies agreed within 0.13 meV per atom in nine of ten, but about one magnetic run in fifty ended in another state."}, "notes": ["The hull is built from a list of measured and predicted phases of these elements, in the same method. Most of those were relaxed by a learned potential and then loosely by DFT, which in a few left the potential's cell as it was.", "The formation energy leaves out zero-point energy, which matters with so much hydrogen, and in our tests those of compounds rich in N–H bonds lay 0.06 to 0.19 eV per atom below their measured enthalpies.", "A label such as H1 counts that element's sites, in the structure's order.", "Our list of phases has no other structure of this formula, so none was compared.", "The gap in r²SCAN+rVV10 is typically 20 to 30% too narrow, by our tests."], "structure": {"cell": {"a": 11.163, "b": 6.794, "c": 7.814, "beta": 94.56}, "sites": [["N", "8f", 0.1676, 0.4952, 0.1794], ["H", "8f", 0.1128, 0.3991, 0.2382], ["H", "8f", 0.1187, 0.4023, 0.6058], ["H", "8f", 0.2187, 0.4187, 0.0978], ["H", "8f", 0.2253, 0.4402, 0.7729], ["In", "4a", 0, 0, 0], ["F", "4e", 0, 0.8771, 0.25], ["F", "8f", 0.0654, 0.2669, 0.4244], ["F", "8f", 0.1724, 0.1026, 0.0566]], "relaxed_in": "r²SCAN+rVV10", "before_relaxation": {"source": "a calculated one from the Open Quantum Materials Database", "space_group": "C2/c", "cell": {"a": 10.88, "b": 6.581, "c": 7.716, "beta": 94.86}, "sites": [["N", "8f", 0.166, 0.4923, 0.1814], ["H", "8f", 0.1091, 0.399, 0.2471], ["H", "8f", 0.1164, 0.4023, 0.604], ["H", "8f", 0.215, 0.4051, 0.0993], ["H", "8f", 0.2286, 0.441, 0.7738], ["In", "4a", 0, 0, 0], ["F", "4e", 0, 0.8612, 0.25], ["F", "8f", 0.0651, 0.2756, 0.4214], ["F", "8f", 0.1769, 0.1037, 0.0574]]}}, "values": {"formation_energy_eV_per_atom": -1.454, "energy_above_hull_meV_per_atom": 0, "cohesive_energy_eV_per_atom": 3.66, "band_gap_eV": 5.86, "gap_is_direct": false, "least_direct_gap_eV": 6.02, "density_g_per_cm3": 2.76, "volume_Å3_per_atom": 9.23, "magnetic_order": "none", "dimensions_of_bonding": 1, "is_polar": false, "nearest_neighbours_Å": {"N–H": 1.03, "H–F": 1.71, "In–F": 2.06}, "neighbours": {"N": "4 H at 1.03 Å", "H1, H2 and H3": "1 N at 1.03 Å, facing 1 F at 1.75 to 1.82 Å (N–H···F 153 to 159°)", "H4": "1 N at 1.03 Å, facing 1 F at 1.71 Å (N–H···F 165°)", "In": "6 F (4 at 2.06 and 2 at 2.12 Å) [InF₆ octahedron, angles 87 to 93°]", "F1": "2 In at 2.12 Å (134° apart)", "F2 and F3": "1 H at 1.71 to 1.75 Å (bonded to another atom) and 1 In at 2.06 Å"}, "shortest_distances_of_other_pairs_Å": {"In–In": 3.91}, "lowest_mixture_of_other_formulas": [{"formula": "(NH4)3InF6", "space_group": "P2_1/c", "share_of_atoms": 0.688, "formation_energy_eV_per_atom": -1.325}, {"formula": "NH4InF4", "space_group": "Pnma", "share_of_atoms": 0.312, "formation_energy_eV_per_atom": -1.729, "structure_is_by_analogy": true}], "energy_above_that_mixture_meV_per_atom": -3}, "notes_on_the_results": {"notes": ["DFT reaches this structure both by itself and after a learned potential has taken the relaxation's first steps. No distortion of lower symmetry was looked for, except any that an order of spins or orbitals brings, so the crystal may be unstable against one.", "Through its 6 F, In shares corners with 2 In (In–F–In 134°). That count leaves out N.", "The strongest bonds, judged by their lengths, form chains and separate NH₄ groups, and the shortest contact between those is H–F at 1.71 Å. Between atoms other than H it is N–F at 2.72 Å.", "The formation energy is relative to N₂ molecules, H₂ molecules, fcc In and F₂ molecules.", "The relaxed crystal is itself among the listed phases, one from OQMD.", "No moments survive from a start with parallel spins.", "The band gap is indirect, from the zone-boundary point k = (1, 0, 0) to Γ. The least direct gap lies at Γ. Here k is in the reciprocal axes of the conventional cell."]}, "run_times": {"relaxation_and_ground_state": ["The learned potential PET-MAD, first guess at the structure, which DFT may not use (32 atoms): 27 s on 4 vCPUs (AMD EPYC).", "r²SCAN+rVV10 single point, 2 runs (32 atoms, 36 k-points, spin-polarised): 6 to 10 s each on 16 vCPUs.", "r²SCAN+rVV10 relaxation, 4 runs (32 atoms): from 6 s (24 k-points, 6 steps) to 13 s (144 k-points, 2 steps) on 16 vCPUs, summing to 39 s.", "r²SCAN+rVV10 single point with band energies, 2 runs (32 atoms, 36 k-points): 5 s (bands at 10 k-points) and 6 s (bands at 77 k-points) on 16 vCPUs (AMD EPYC).", "Together these used 19 vCPU-minutes."]}}